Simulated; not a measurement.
{"formula": "KMoH2Cl8", "space_group": "P-1", "property": "effective masses", "method": {"name": "r²SCAN+U+rVV10 without spin–orbit coupling or phonons, as the bare bands' conductivity masses, averaged over each edge's carriers at 300 K", "program": "The DFT code and BoltzTraP2 26.3.1"}, "notes": ["A carrier's mass is the harmonic mean over directions.", "The distance to the next band is the least at one k-point, among the states within 0.1 eV of the edge.", "A density-of-states mass is that of one band with both spins which would hold as many carriers.", "The moments are held in their order, which a real crystal may have lost at 300 K. Another order, even of nearly the same energy, can halve or double a heavy mass.", "Values are capped at 50 mₑ. A heavier mass is only rough, and the interpolation's noise can make it far too light.", "These masses can depend strongly on the U, and with the same U two codes differed by a quarter in one of our tests. Real carriers in such a crystal may hop as small polarons, which are left out.", "Coordinates of k are in the reciprocal axes of the conventional cell.", "The remaining notes are on the crystal's structure and ground state.", "r²SCAN+U+rVV10 can choose the wrong magnetic order, or give one to a crystal that really has none."], "caution": "Some of these results are doubtful; see the notes after them.", "values": {"electron_mass_mₑ": 3.5, "electron_masses_by_direction_mₑ": {"at 3° from a": 1.7, "at 7° from b": 5.2, "at 6° from the normal to the ab plane": 17}, "electron_mass_within_layers_mₑ": 2.9, "electron_density_of_states_mass_mₑ": 2.8, "effective_density_of_conduction_states_at_300_K_per_cm3": 1.2e+20, "conduction_bottom_at": "Γ", "distance_to_the_next_conduction_band_of_its_spin_eV": 0.1, "distance_to_the_conduction_bottom_of_the_other_spin_eV": 0.77, "hole_mass_mₑ": 6.1, "hole_masses_by_direction_mₑ": {"at 6° from [01−1]": 3.1, "at 12° from [1−1−1]": 6.3, "at 24° from [110]": "over 50"}, "hole_mass_within_layers_mₑ": 5.4, "hole_density_of_states_mass_mₑ": 6.7, "effective_density_of_valence_states_at_300_K_per_cm3": 4.3e+20, "valence_top_at": "near k = (0.26, −0.37, 0.15)", "distance_to_the_next_valence_band_of_its_spin_eV": 0.31, "distance_to_the_valence_top_of_the_other_spin_eV": 0.45}, "structure": {"cell": {"a": 6.147, "b": 6.844, "c": 7.71, "alpha": 72.32, "beta": 83.74, "gamma": 88.23}, "sites": [["K", "1a", 0, 0, 0], ["Mo", "1g", 0, 0.5, 0.5], ["H", "2i", 0.3415, 0.2827, 0.1894], ["Cl", "2i", 0.195, 0.5702, 0.2011], ["Cl", "2i", 0.1632, 0.1733, 0.5856], ["Cl", "2i", 0.2829, 0.6341, 0.5966], ["Cl", "2i", 0.4116, 0.1129, 0.1581]], "relaxed_in": "r²SCAN+U+rVV10 (U = 2.7 eV on Mo)", "starting_structure": "a calculated one from the Alexandria database"}, "ground_state": {"method": "r²SCAN+U+rVV10", "program": "dft", "energy_above_hull_meV_per_atom": 31, "magnetic_order": "ferromagnetic", "kind_of_order_is_decided_in_this_method": false}, "notes_on_the_results": {"notes": ["Holes, whose edge lies at a point near k = (0.26, −0.37, 0.15): 3.12 mₑ at 6° from [01−1], 6.34 at 12° from [1−1−1] and 66 at 24° from [110], with a harmonic mean of 6.07. Within the layers the mass runs from 3.13 mₑ at 2° from [01−1] to 20.8 at 2° from a, with a harmonic mean of 5.44. Their density-of-states mass, that of one band with both spins which would hold as many carriers as all their valleys do, is 6.68 mₑ. At the edge's own wavevector, the next band of its spin lies 0.45 eV lower. Among the states within 0.1 eV of the edge, that vertical distance falls to about 0.31 eV. The other spin's edge lies about 0.45 eV lower.", "HSE06 puts the valence top near k = (0.27, 0.14, −0.35), so the holes' masses may differ from these.", "The remaining notes are on the crystal's structure and ground state.", "Started from a learned potential's guess instead, DFT relaxes the crystal into another form, with space group P-1 and 23.51 Å³ per atom, which is 15 meV per atom lower, and which the energy above the hull doesn't count.", "The magnetic order is undecided, since the lowest states are too close to rank with confidence.", "The gap depends on the order: in r²SCAN+U+rVV10 and on the same k-points, another state, with opposed spins and no net moment, has a gap that is 0.07 eV wider.", "The gap in r²SCAN+U+rVV10 may be too narrow, but a U on Mo or W can also open a gap in a crystal that is really a metal."], "on_the_method": {"known_error": "We have no test on magnets or on bands as narrow as its electrons' and holes', whose masses depend strongly on the functional and the U, and whose real carriers often hop as small polarons."}}, "run_times": {"this_property": ["r²SCAN+U+rVV10 single point with band energies, 6 runs (12 atoms, 144 k-points, spin-polarised): from 10 s (bands at 1 k-point) to 35 s (bands at 320 k-points) on 16 vCPUs, summing to 2.1 min.", "BoltzTraP2, band interpolation and Boltzmann transport (12 atoms, 5 bands, 497 irreducible k-points): 7 s on 4 vCPUs (AMD EPYC).", "Together these used 34 vCPU-minutes."]}}